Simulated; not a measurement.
{"formula": "Al4Si2O8(OH)F3", "space_group": "Pc", "property": "electric field gradients and quadrupole couplings", "method": {"name": "r²SCAN", "program": "dft", "known_error": "In our tests on 74 crystals, 83 quadrupole couplings of various elements lay typically 10% from the measured ones, and within 25% four times in five, though small ones can be far off."}, "notes": ["The gradients are for atoms at rest. Vzz is the tensor's principal value of largest size. A coupling is the size of eQVzz/h, for the isotope's tabulated quadrupole moment Q (Stone, IAEA, INDC(NDS)-0833, 2021). A site's number counts its element's sites in the structure's order.", "Our tests had no ²H. Where water or a CH₃, NH₃ or NH₄ group turns, a measured coupling is an average, and can be far smaller.", "The remaining notes are on the crystal's structure and ground state.", "The gap in r²SCAN is typically 20 to 30% too narrow, by our tests."], "caution": "Some of these results are doubtful; see the notes after them.", "values": {"sites": {"Al1": {"Vzz_1e21_V_per_m2": -1.54, "asymmetry": 0.31, "Vzz_axis": "towards a neighbouring O", "isotope": "27Al", "quadrupole_coupling_size_MHz": 5.48, "highest_NQR_line_MHz": 1.61}, "Al2": {"Vzz_1e21_V_per_m2": -0.62, "asymmetry": 0.26, "Vzz_axis": "at 81° to its shortest bond (to F)", "isotope": "27Al", "quadrupole_coupling_size_MHz": 2.21, "highest_NQR_line_MHz": 0.655}, "Al3": {"Vzz_1e21_V_per_m2": -1.67, "asymmetry": 0.43, "Vzz_axis": "towards a neighbouring O", "isotope": "27Al", "quadrupole_coupling_size_MHz": 5.91, "highest_NQR_line_MHz": 1.72}, "Al4": {"Vzz_1e21_V_per_m2": -0.42, "asymmetry": 0.71, "Vzz_axis": "at 73° to its shortest bond (to F)", "isotope": "27Al", "quadrupole_coupling_size_MHz": 1.49, "highest_NQR_line_MHz": 0.414}, "H": {"Vzz_1e21_V_per_m2": 4.2, "asymmetry": 0.1, "isotope": "2H", "quadrupole_coupling_size_MHz": 0.29, "highest_NQR_line_MHz": 0.225}, "Si1": {"Vzz_1e21_V_per_m2": -1.05, "asymmetry": 0.32}, "Si2": {"Vzz_1e21_V_per_m2": 0.79, "asymmetry": 0.53}, "O1": {"Vzz_1e21_V_per_m2": 12.6, "asymmetry": 0.79, "isotope": "17O", "quadrupole_coupling_size_MHz": 7.8, "highest_NQR_line_MHz": 2.13}, "O2": {"Vzz_1e21_V_per_m2": -7.52, "asymmetry": 0.88, "isotope": "17O", "quadrupole_coupling_size_MHz": 4.65, "highest_NQR_line_MHz": 1.26}, "O3": {"Vzz_1e21_V_per_m2": 7.45, "asymmetry": 0.63, "isotope": "17O", "quadrupole_coupling_size_MHz": 4.61, "highest_NQR_line_MHz": 1.3}, "O4": {"Vzz_1e21_V_per_m2": -7.16, "asymmetry": 0.94, "isotope": "17O", "quadrupole_coupling_size_MHz": 4.43, "highest_NQR_line_MHz": 1.18}, "O5": {"Vzz_1e21_V_per_m2": 7.02, "asymmetry": 0.95, "isotope": "17O", "quadrupole_coupling_size_MHz": 4.35, "highest_NQR_line_MHz": 1.16}, "O6": {"Vzz_1e21_V_per_m2": -7.2, "asymmetry": 0.95, "isotope": "17O", "quadrupole_coupling_size_MHz": 4.46, "highest_NQR_line_MHz": 1.19}, "O7": {"Vzz_1e21_V_per_m2": -7.07, "asymmetry": 0.96, "isotope": "17O", "quadrupole_coupling_size_MHz": 4.38, "highest_NQR_line_MHz": 1.17}, "O8": {"Vzz_1e21_V_per_m2": 7.48, "asymmetry": 0.88, "isotope": "17O", "quadrupole_coupling_size_MHz": 4.63, "highest_NQR_line_MHz": 1.25}, "O9": {"Vzz_1e21_V_per_m2": -7.48, "asymmetry": 0.97, "isotope": "17O", "quadrupole_coupling_size_MHz": 4.63, "highest_NQR_line_MHz": 1.23}, "F1": {"Vzz_1e21_V_per_m2": 10.3, "asymmetry": 0.15}, "F2": {"Vzz_1e21_V_per_m2": 9.67, "asymmetry": 0.29}, "F3": {"Vzz_1e21_V_per_m2": 10.3, "asymmetry": 0.14}}}, "structure": {"cell": {"a": 4.663, "b": 8.843, "c": 9.594, "beta": 119.05}, "sites": [["Al", "2a", 0, 0.1193, 0], ["Al", "2a", 0.0221, 0.3809, 0.8355], ["Al", "2a", 0.3333, 0.1193, 0.3378], ["Al", "2a", 0.6874, 0.3814, 0.5002], ["H", "2a", 0.8356, -0.0029, 0.7564], ["Si", "2a", 0.3591, 0.1925, 0.6679], ["Si", "2a", 0.6587, 0.3111, 0.1676], ["O", "2a", 0.0405, 0.0033, 0.8542], ["O", "2a", 0.0514, 0.2811, 0.6673], ["O", "2a", 0.3174, 0.0063, 0.6686], ["O", "2a", 0.3129, 0.2631, 0.0108], ["O", "2a", 0.3929, 0.2417, 0.5114], ["O", "2a", 0.6278, 0.2612, 0.3253], ["O", "2a", 0.7019, 0.2421, 0.8264], ["O", "2a", 0.7193, 0.4941, 0.1682], ["O", "2a", 0.9635, 0.219, 0.1665], ["F", "2a", 0.3539, 0.498, 0.3605], ["F", "2a", 0.6683, 0.003, 0.4814], ["F", "2a", 0.9687, 0.4988, 0.9748]], "relaxed_in": "r²SCAN", "starting_structure": "a calculated one from the Materials Project"}, "ground_state": {"method": "r²SCAN", "program": "dft", "energy_above_hull_meV_per_atom": 4, "magnetic_order": "none"}, "notes_on_the_results": {"notes": ["By Löwdin's projections, Al1's p orbital along the axis of Vzz holds 0.41 electrons, and the two across it 0.39 each on average; Al2's p orbital along the axis of Vzz holds 0.40 electrons, and the two across it 0.38 each on average; Al3's p orbital along the axis of Vzz holds 0.41 electrons, and the two across it 0.39 each on average. These counts move charge from anions to cations, so they compare only between sites with like neighbours, and to about 0.03 electron. In our tests an imbalance of under 0.2 electron followed the gradient poorly.", "Where the asymmetry is near 1, Vzz's sign and axis say little."]}, "run_times": {"this_property": ["r²SCAN single point with electric field gradients (38 atoms, 108 k-points): 24 s on 16 vCPUs (Intel Xeon).", "r²SCAN single point (38 atoms, 108 k-points): 34 s on 16 vCPUs (Intel Xeon).", "Together these used 15 vCPU-minutes."]}}